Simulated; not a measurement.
{"formula": "FeGe", "space_group": "P2_1", "property": "relaxed structure and ground state", "method": {"name": "vdW-DF2", "program": "VASP 6.6.1", "in_general": "The crystal is relaxed with density functional theory in VASP, a plane-wave PAW code, using vdW-DF2, a nonlocal van der Waals functional, with spin. DFT starts from a learned potential's guess (PET-MAD or PET-OMat) where that lies near the starting structure, and from the starting structure too where the guess goes far. A few collinear magnetic orders are tried wherever a moment survives, and the relaxation keeps the starting symmetry unless such an order lowers it. All this is at 0 K, for perfectly ordered crystals, without zero-point energy, spin–orbit coupling or a Hubbard U. VASP gives the energies, forces and stresses, and our own optimiser moves the atoms and the cell, with the stress corrected for the finite cutoff.", "caveats": ["This functional's exchange is a GGA's, which makes a magnetic insulator's gap far too narrow, or closes it. In our test rev-vdW-DF2 gave NiCl₂ 1.0 eV, where HSE06 gave 4.2."]}, "notes": ["This functional's exchange is a GGA's, which makes a magnetic insulator's gap far too narrow, or closes it. In our test rev-vdW-DF2 gave NiCl₂ 1.0 eV, where HSE06 gave 4.2."], "values": {"volume_Å3_per_atom": 14.35, "density_g_per_cm3": 7.43, "formation_energy_eV_per_atom": 0.212, "band_gap_eV": 0.0, "magnetic_order": "antiferromagnetic", "net_spin_moment_μB_per_formula_unit": 0.0, "largest_atomic_spin_moment_μB": 1.67}, "structure": {"cell": {"a": 4.831, "b": 4.714, "c": 5.042, "beta": 90.97}, "sites": [["Fe", "2a", 0.1151, 0, 0.392], ["Fe", "2a", 0.3737, 0.761, 0.8783], ["Ge", "2a", 0.0963, 0.4636, 0.1605], ["Ge", "2a", 0.4154, 0.2963, 0.668]], "relaxed_in": "vdW-DF2", "starting_structure": "a measured one from the Crystallography Open Database", "before_relaxation": {"space_group": "P2_13", "cell": {"a": 4.689}, "sites": [["Fe", "4a", 0.115, 0.115, 0.115], ["Ge", "4a", 0.408, 0.408, 0.408]]}}, "measured": ["Measured at an unlisted temperature, in space group P2_13: a = 4.689 Å (Lebech et al., Journal of Physics: Condensed Matter 1, 6105, 1989; COD 1524803). The relaxed volume is 11.4% larger. The relaxed crystal is less symmetric than the measured one: its cell's shape differs by strains of up to 3.8%, and its atoms are displaced by up to 0.13 Å."], "notes_on_the_results": {"notes": ["Relaxed FeGe: space group P2_1, 8 atoms in the primitive cell, 14.35 Å³ per atom, 7.43 g/cm³", "The crystal began in space group P2_13 with 8 atoms in the primitive cell, and lost some of that symmetry.", "Neighbours: Fe1 has 7 Ge at 2.43 to 2.96 Å and 4 Fe (2 at 2.83, 1 at 2.96 and 1 at 2.97 Å). Fe2 has 7 Ge at 2.42 to 2.96 Å and 4 Fe (2 at 2.92, 1 at 2.96 and 1 at 2.97 Å). Ge1 has 7 Fe at 2.42 to 2.96 Å and 6 Ge at 2.95 to 3.07 Å. Ge2 has 7 Fe at 2.43 to 2.96 Å and 6 Ge at 2.95 to 3.07 Å.", "Formation energy: 0.212 eV per atom, from ferromagnetic bcc Fe (space group Im-3m) and Ge (space group Fd-3m).", "Magnetism: undecided, since the lowest states are too close to rank with confidence. One has a net moment of 1.2 μB per formula unit, and the results here are for another, which is antiferromagnetic, with no net moment. Spins are parallel out to 2.92 Å, and opposed in all of the Fe1–Fe2 pairs at 2.96 Å and in all at 2.97 Å. The moments within atomic spheres, whose radii are about 0.4 of each atom's shortest bond and so grow with it, are Fe2 ±1.35, Fe1 ±1.67, Ge1 ±0.03 μB.", "This is the lowest state found from 15 collinear starts. On the structure relaxed from parallel spins, rougher runs with fewer k-points give the states these energies in meV per Fe, by the share of Fe–Fe pairs that are opposed: parallel, 0; 1/3 at 2.96 Å, 1/3 at 4.49 Å and 2/3 at 4.54 Å, +8.0; 1/3 at 2.96 Å, 2/3 at 4.49 Å and 1/3 at 4.54 Å, +12.5; this order (1/3 at 2.96 Å, 2/3 at 4.49 Å and 2/3 at 4.54 Å), +14.9. With each relaxed and with the full k-points, this state lies 5.0 meV per Fe below parallel spins. The list leaves out further states, from +26 up.", "This order ends lower than in the list, after a relaxation that strains the crystal by up to 4.5% and shifts atoms by up to 0.10 Å.", "Band gap (vdW-DF2): none, so it is a metal. The density of states at the Fermi level, averaged over about 0.1 eV, is 0.78 per eV per atom."]}, "run_times": {"this_calculation": ["VASP, vdW-DF2 single point, 9 runs (8 atoms): from 39 s (250 k-points, light settings) to 2.1 min (256 k-points, spin-polarised, light settings) on 16 vCPUs, summing to 13 min.", "VASP, vdW-DF2 single point, 14 runs (16 atoms, spin-polarised): from 3.4 min (128 k-points, light settings) to 7.8 min (216 k-points) on 32 vCPUs, summing to 79 min.", "The learned potential PET-OMat, finite-difference Hessian to precondition DFT's relaxation, 5 runs: from 7 s (8 atoms) to 10 s (16 atoms) on 4 vCPUs (Intel Xeon), summing to 44 s.", "VASP, vdW-DF2 relaxation (8 atoms, 250 k-points, spin-polarised, 4 steps): 4.1 min on 16 vCPUs (Intel Xeon).", "VASP, vdW-DF2 relaxation, 4 runs (16 atoms, spin-polarised): from 15 min (90 k-points, 3 steps) to 42 min (90 k-points, 7 steps) on 32 vCPUs, summing to 1.9 h.", "VASP, vdW-DF2 single point with band energies (16 atoms, 192 k-points, bands at 164 k-points, spin-polarised): 25 min on 32 vCPUs (Intel Xeon).", "Together these used 121 vCPU-hours."]}}